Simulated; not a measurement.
{"formula": "Mg8Ag6In", "space_group": "R-3", "property": "optical response and colour of a metal", "method": {"name": "r²SCAN", "program": "dft", "known_error": "In our tests on 21 metals, its reflectance near 633 nm missed the measured one by 4 percentage points in the median, but by 19 to 28 in copper, TiN and AuAl₂, and in an earlier test by 38 in VN."}, "notes": ["The spectrum is that of independent particles, without local fields or spin–orbit coupling. The free electrons' damping isn't calculated, but taken as 0.1 eV. The transitions between bands are smeared by 0.1 eV, and their lifetimes, which would smooth peaks and dips, are left out.", "A reflectance is a flat surface's at normal incidence, and the colour is that of its mirror reflection in daylight. They and ε are means over polarisations. The film is free-standing and has that mean ε, and the sunlight is AM1.5G. The sphere is far smaller than the wavelength, and a value for a range is a mean over photon energy. The dip is the lowest clear local minimum from 390 to 750 nm, and its place is only rough.", "r²SCAN puts the filled d bands of Ag too high, so any transitions from them begin too low, in a true metal by some tenths of an eV.", "The lowest plasmon is taken as the first energy at which ε₁ rises through zero with an ε₂ under 2, or under 5 if that zero is sharp. The strongest peak of energy loss can lie far higher. Over 8 eV ε₁ often grazes zero, so the plasmon can be many eV wide, and another zero could have counted. Its energy hasn't been tested against measurement."], "values": {"unscreened_plasma_energy_of_free_electrons_eV": 5.54, "least_unscreened_plasma_energy_over_polarisations_eV": 5.48, "polarisation_of_plasmon_and_onset": "none, as they are those of the mean ε", "lowest_plasmon_eV": 8.8, "interband_onset_eV": null, "reflectance_percent": {"450 nm": 64, "550 nm": 63, "633 nm": 69, "650 nm": 71}, "permittivity_at_633_nm": {"ε1": -11, "ε2": 12}, "dip_in_reflectance": {"wavelength_nm": 480, "reflectance_percent": 62}, "interband_ε2": {"0.5 eV": 85, "0.75 eV": 29, "1 eV": 23, "1.25 eV": 19, "1.5 eV": 16, "2 eV": 11, "3 eV": 8.8, "5 eV": 2.3}, "plasmonic_quality_−ε1/ε2_at_633_nm": 0.91, "colour_CIELAB": {"L*": 84, "a*": 2, "b*": 0, "C*": 2}, "sunlight_absorbed_by_an_opaque_piece_percent": 26, "daylight_through_a_10_nm_film_percent": 30, "width_of_hyperbolic_range_eV": 0.0, "absorption_of_a_small_sphere_in_water_um2_per_um3": {"400 to 700 nm": 19, "700 to 1350 nm": 3.7}, "mean_interband_ε2_from_800_to_2500_nm": 28}, "structure": {"cell": {"a": 8.009, "c": 16.958}, "sites": [["Mg", "6c", 0, 0, 0.3326], ["Mg", "18f", 0.0003, 0.335, 0.7837], ["Ag", "18f", 0.0007, 0.3386, 0.9499], ["In", "3a", 0, 0, 0]], "relaxed_in": "r²SCAN", "starting_structure": "a calculated one from the Alexandria database"}, "ground_state": {"method": "r²SCAN", "program": "dft", "energy_above_hull_meV_per_atom": 80, "magnetic_order": "none"}, "notes_on_the_results": {"notes": ["The free electrons' plasma energy is 5.54 eV (5.6 across c and 5.5 along c). With the transitions between bands, the lowest plasmon lies at 8.80 eV, where the mean ε₁ rises through zero and ε₂, with the free electrons' part, is 0.95.", "The mean ε₂ of the transitions between bands is already over 1 at 0.3 eV, the lowest energy that is looked at, so no onset is given. A clear window, in which it stays under 1 just above the plasmon, is looked for only where the plasmon lies under 5 eV.", "At 633 nm, depending on the polarisation, it reflects 71% across c and 65% along c, a contrast of 5 points by the unrounded values.", "The absorption of a small sphere of it in water has no strong, clear peak between 0.5 and 5 eV, but rises to 209 μm² per μm³ by 5 eV. The sphere's plasmon needs ε₁ near −3.5 and a small ε₂."]}, "run_times": {"this_property": ["r²SCAN single point with independent-particle optics (15 atoms, 6×6×6 k-mesh, 196 bands, k·p interpolation between the k-points): 25 s on 16 vCPUs (AMD EPYC)."]}}